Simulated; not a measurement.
{"formula": "AgC2N2H4S", "space_group": "P-1", "property": "band gap under pressure", "method": {"name": "r²SCAN+rVV10, from cells of slightly less and more volume with the shape and atoms relaxed, at 0 K", "program": "dft", "known_error": "In our tests of r²SCAN on nine mostly stiff crystals without moments, the gap's dE/d ln V was on average 1.0 eV from the measured one and its dE/dP 7 meV per GPa, though a soft crystal's error per GPa can be many times that."}, "notes": ["The remaining notes are on the crystal's structure and ground state.", "r²SCAN+rVV10 puts Cu's and Ag's filled d levels too high, so such a compound's gap is typically 0.6 to 1.1 eV too narrow, and can close."], "caution": "Some of these results are doubtful; see the notes after them.", "values": {"gap_slope_with_pressure_meV_per_GPa": 10.1, "gap_slope_with_log_volume_eV": -0.22, "least_direct_gap_slope_with_log_volume_eV": 0.48, "hydrostatic_bulk_modulus_GPa": 21.6}, "structure": {"cell": {"a": 5.885, "b": 6.172, "c": 7.075, "alpha": 65.88, "beta": 78.5, "gamma": 83.37}, "sites": [["Ag", "2i", 0.0638, 0.2231, 0.1071], ["C", "2i", 0.3815, 0.0128, 0.5626], ["C", "2i", 0.3901, 0.7207, 0.1207], ["N", "2i", 0.2638, 0.7861, 0.6732], ["N", "2i", 0.4197, 0.2763, 0.9702], ["H", "2i", 0.2324, 0.7261, 0.5663], ["H", "2i", 0.2702, 0.1403, 0.4569], ["H", "2i", 0.3692, 0.6609, 0.7639], ["H", "2i", 0.4001, 0.0816, 0.6785], ["S", "2i", 0.1247, 0.7085, 0.2472]], "relaxed_in": "r²SCAN+rVV10", "starting_structure": "a measured one from the Crystallography Open Database"}, "ground_state": {"method": "r²SCAN+rVV10", "program": "dft", "energy_above_hull_meV_per_atom": 173, "band_gap_eV": 3.37, "magnetic_order": "none"}, "notes_on_the_results": {"notes": ["With 2% less and more volume (steps of 0.02 in ln V), and the shape and atoms relaxed, the pressure changes by +0.46 and −0.40 GPa, which is a bulk modulus of 21.6 GPa. Each 1% of volume changes a by 0.27%, b by 0.52% and c by 0.33%, and the angles too.", "The r²SCAN+rVV10 gap changes by +3 meV when squeezed and by −6 meV when stretched, so dE/d ln V is −0.22 eV and dE/dP is 10.1 meV per GPa. The two sides differ, so that slope is rough.", "The least direct gap changes by −9 meV when squeezed and by +10 meV when stretched, so its dE/d ln V is 0.48 eV and its dE/dP is −22.4 meV per GPa.", "A slope of under 1 eV in the volume is within the method's error, so even its sign is unsure.", "The remaining notes are on the crystal's structure and ground state.", "Its volume ends 6% smaller than in the measured structure from which it began.", "The crystal's strongest bonds, judged by their lengths, formed layers before its relaxation, and now form a three-dimensional network."]}, "run_times": {"this_property": ["r²SCAN+rVV10 relaxation in a fixed cell, 11 runs (20 atoms, 180 k-points): from 12 s (1 step) to 35 s (7 steps) on 16 vCPUs (AMD EPYC), summing to 4.5 min.", "r²SCAN+rVV10 single point with band energies, 3 runs (20 atoms, 48 k-points, bands at 80 k-points): 5 to 10 s each on 16 vCPUs (AMD EPYC), summing to 22 s.", "Together these used 77 vCPU-minutes."]}}